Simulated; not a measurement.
{"film": "hydrogenated amorphous carbon (a-C:H) with 36% H", "guest": "Li", "method": "Plane-wave PAW DFT in our DFT code, at Γ, in fixed periodic cells with one added atom of the guest. Many starts were proposed by a learned potential, and r²SCAN found every structure here, with a cutoff of 330 eV, coarse grids and a held total spin. Energies are single points at those structures, with a free spin and the program's search for lower electronic states, in r²SCAN, r²SCAN+rVV10 and PBEsol at 570 eV, and in HSE06 and DD-PBE0 at 510 eV. (The cutoffs are smooth, and the program's warnings quote their upper ends, 10% higher.) Another method may prefer another site, spin or path than r²SCAN's. DD-PBE0 is PBE0 with 1/ε∞ of exact exchange, here 0.27. A full shell with a wide gap was tested for a magnetic state only in r²SCAN. There is no spin–orbit coupling, and no thermal or zero-point term. A cell's highest filled and lowest empty Kohn–Sham levels are given where they lie at the guest, shifted for its images, which can put them outside the gap.", "cells": "The film is modelled by 5 periodic cells, with no surface, which were chosen from 12 for a low energy and a wide gap. Each was built from chosen groups, with no dangling bond, by Wooten, Winer and Weaire's bond switching on our own rough springs, at a chosen 1.75 g/cm³, so its chemistry is assumed, and a deposited film has more defects. The learned potential PET-MAD-S 1.6 then relaxed each, with or without a brief anneal, and kept whichever of 20 or more local disturbances lowered it, and r²SCAN+rVV10 relaxed it to zero stress. This record uses 2 of them.", "check_against_measurements": "We found no measured energy of solution or charge level to check these against. Ten ions' bonds in silica, two silicate glasses and As₂Se₃ were a mean of 3.7% from those in X-ray absorption, and mostly too long, which missed our mark of 3%. The measured ions have compensating charges nearby, which these lack, and six are in a glass of another composition.", "known_errors": "Cells scatter by a median 0.14 eV, and in 10 trials another seed's first search moved the stablest energy by a mean of 0.15 eV (each about 6% of a typical one), and at worst by 0.65 eV. In cells four times as large, 9 energies at charge +1 moved by a mean of 0.02 eV (about 1%), 16 at +2 by 0.10 eV (2%), and 10 at higher charges by 0.25 eV (5%), and at worst by 0.53 eV. About a tenth of charged sites have a potential that is centred away from the guest, and can be further off. VASP's r²SCAN, at the same structures, differed from 21 energies of solution by a mean of 0.04 eV (1.5%). A search twice as hard found a site over 0.1 eV lower for 16 of 81 charges, and ended that much higher for 3. Real films have rarer and deeper sites, and other defects, than a few small cells do, and their density may differ.", "film_alone": {"atoms_in_a_cell": {"C": 96, "H": 54}, "density_g_per_cm3": 1.75, "r²SCAN_permittivity_at_Γ_as_a_median_of_three_cells": {"static": 3.82, "optical": 3.73}, "gap_at_Γ_eV": {"r²SCAN": 2.42, "r²SCAN+rVV10": 2.41, "PBEsol": 2.22, "HSE06": 3.15, "DD-PBE0": 4.03}}, "definitions": "An energy of solution is that of moving one atom from its own crystal (bcc Li, relaxed in each semilocal method on a dense mesh), or from the vacuum, to the lowest site found in a cell. Any electrons go to or from the middle of that method's gap. A real contact sets another Fermi level, and each eV higher adds the charge × 1 eV, so a negative energy needn't mean that the metal dissolves. A charge is the whole cell's, and needn't be the guest's oxidation state. Its images are corrected by Kumagai and Oba's scheme. Charges from 0 to +1 were tried. A learned potential relaxed over 100 starts in a cell, in its voids and its bonds, and at each charge r²SCAN relaxed the lowest few and some others. The guest replaces no atom, so a slow reaction with the film could end lower. A charge has values only if r²SCAN leaves no loose electron, hole or spin in the film in at least half of the cells, though the film's own bonds may take up or give a pair of electrons. A level under 0 or over the gap lies in a band. Two of the film's atoms count as bonded up to 0.33 Å over their covalent radii's sum, unless both are Si, Ge, B or P and they share two or more N, O or C neighbours. A bond is listed as broken or made only if their distance also changes by over 0.5 Å, and a metal's contacts with metals, Si or Ge aren't listed.", "stablest_charge_at_mid-gap": {"r²SCAN": "0", "r²SCAN+rVV10": "0", "PBEsol": "0", "HSE06": "+1", "DD-PBE0": "+1"}, "its_mean_energy_of_solution_eV": {"from_its_crystal": {"r²SCAN": -0.15, "r²SCAN+rVV10": -0.22, "PBEsol": -0.07}, "from_the_free_atom": {"r²SCAN": -1.73, "r²SCAN+rVV10": -1.84, "PBEsol": -1.75, "HSE06": -1.49, "DD-PBE0": -1.49}}, "references'_moments_μB": {"the_free_atom": 1.0}, "mean_charge_levels_over_the_valence_edge_eV": {"r²SCAN": {"+1/0": 1.07}, "r²SCAN+rVV10": {"+1/0": 1.06}, "PBEsol": {"+1/0": 1.09}, "HSE06": {"+1/0": 1.61}, "DD-PBE0": {"+1/0": 2.07}}, "methods_agree_on": {"the_stablest_charge": false, "the_sign_from_its_crystal": true, "the_sign_from_the_free_atom": true}, "by_charge": {"0": {"mean_from_its_crystal_eV": {"r²SCAN": -0.15, "r²SCAN+rVV10": -0.22, "PBEsol": -0.07}, "mean_from_the_free_atom_eV": {"r²SCAN": -1.73, "r²SCAN+rVV10": -1.84, "PBEsol": -1.75, "HSE06": -1.46, "DD-PBE0": -1.43}, "r²SCAN_lowest_sites": {"cell 1": {"from_its_crystal_eV": -0.21, "film's_bonds_changed": {"broken": {"C–H": 2}, "made": {"C–H": 2}}, "neighbours_Å": "H 2.01, C 2.18, C 2.23, C 2.32, C 2.37, C 2.42, C 2.51", "guest's_Bader_charge_e": 0.89, "cell's_moment_μB": 1.0, "atoms_within_3.6_Å_of_the_guest_xyz": "H -0.28 -0.91 -1.77; C -0.34 2.15 -0.12; C 0.94 -0.09 2.02; H -1.88 -1.35 -0.04; C 0.53 1.20 1.91; C 0.56 -1.58 -1.60; C 0.94 2.06 0.72; C 2.02 -0.57 1.19; H -0.11 2.18 -1.18; C 2.03 1.47 -0.10; C 2.70 0.40 0.37; H 0.52 -0.74 2.79; H -2.48 -0.25 1.87; C -2.31 -2.07 0.66; H 1.33 0.48 -2.84; C 0.29 -2.98 -1.10; C 1.69 -1.47 -2.33; C 2.52 -1.81 0.91; C -0.03 -3.22 0.38; C -1.12 -2.91 1.14; C -1.45 2.98 0.23; H 1.83 1.81 -2.19; C -0.34 1.84 2.97; C 2.41 2.21 -1.35; H -1.29 1.30 3.05"}, "cell 2": {"from_its_crystal_eV": -0.1, "film's_bonds_changed": "none", "neighbours_Å": "H 2.11, C 2.14, C 2.17, C 2.17, C 2.26, C 2.29", "guest's_Bader_charge_e": 0.87, "cell's_moment_μB": 1.0, "guest's_Hirshfeld_moment_μB": 0.04, "atoms_within_3.6_Å_of_the_guest_xyz": "H -1.22 -0.71 1.56; C 0.51 1.33 -1.60; C 0.89 -1.88 0.64; C 0.61 2.05 -0.40; C -0.25 -2.25 -0.05; C 2.11 -0.28 -0.84; C 1.42 0.27 -2.01; C 2.44 0.61 0.12; H -2.51 -0.50 -0.56; C 2.06 -1.82 -0.34; C 2.00 2.06 0.22; C 0.14 -2.54 -1.42; C -1.44 -1.71 1.96; H -1.15 -0.25 -2.85; C -1.43 -2.67 0.79; C -0.54 1.80 -2.58; C 2.91 0.18 1.36; C -0.38 3.20 -0.23; C 1.03 -2.22 2.10; H -0.30 2.67 1.80; C 1.49 -2.53 -1.54; C -1.76 2.74 -0.67; C -1.84 2.21 -1.89; C -3.05 -1.43 -0.75; H -0.55 -2.66 -2.24; C -0.29 -2.03 2.92"}}}, "+1": {"mean_from_its_crystal_eV": {"r²SCAN": -0.02, "r²SCAN+rVV10": -0.08, "PBEsol": -0.05}, "mean_from_the_free_atom_eV": {"r²SCAN": -1.59, "r²SCAN+rVV10": -1.7, "PBEsol": -1.73, "HSE06": -1.49, "DD-PBE0": -1.49}, "r²SCAN_lowest_sites": {"cell 1": {"from_its_crystal_eV": 0.06, "charge_correction_in_that_eV": 0.5, "film's_bonds_changed": "none", "neighbours_Å": "C 2.27, C 2.30, C 2.38, C 2.43", "guest's_Bader_charge_e": 0.91, "cell's_moment_μB": 0, "atoms_within_3.6_Å_of_the_guest_xyz": "C -1.75 -0.30 -1.41; C 1.47 0.32 -1.74; C 1.16 -1.82 1.01; C 0.35 -1.36 1.98; C -1.07 0.69 -2.22; H -0.71 2.41 0.53; H -0.72 -1.56 1.92; C -1.23 -1.53 -1.68; C 2.07 -0.83 -1.39; C 0.26 0.12 -2.66; C 0.80 -2.72 -0.18; C -2.79 0.19 -0.54; C 1.20 -2.05 -1.61; H 1.96 1.28 -1.66; C 0.03 -1.45 -2.52; H -1.30 0.33 2.64; H 2.22 -1.66 1.16; H 1.88 2.42 0.68; H -3.18 -0.46 0.24; H -2.33 1.51 1.64; C -0.61 -3.21 -0.15; C -1.56 -2.78 -1.00; C 0.92 -0.83 3.28; H 0.27 2.86 -2.12; C -3.20 1.48 -0.63"}, "cell 2": {"from_its_crystal_eV": -0.1, "charge_correction_in_that_eV": 0.48, "film's_bonds_changed": "none", "neighbours_Å": "H 1.97, H 2.17, C 2.21, C 2.28, C 2.28, C 2.31", "guest's_Bader_charge_e": 0.89, "cell's_moment_μB": 0, "atoms_within_3.6_Å_of_the_guest_xyz": "H 1.93 -0.27 -0.28; H 0.05 -1.86 1.11; C 0.38 1.89 -1.06; C -0.83 -0.23 2.11; C -2.03 -0.66 -0.81; H 0.12 -0.26 -2.29; C -0.97 1.89 -0.93; C -1.42 -1.86 -0.84; C 0.14 0.66 2.44; C -1.35 2.14 0.45; H -2.00 -0.06 -1.70; C -0.52 -1.75 2.04; C -0.22 2.50 1.12; C 0.95 2.59 0.16; C 2.76 -0.20 0.43; C -2.33 0.21 1.66; H 0.88 1.87 -2.02; H -1.67 1.77 -1.75; C -2.95 -0.39 0.31; C 0.31 -1.25 -2.72; C 2.56 0.81 1.51; C -0.72 -2.20 -2.11; C 1.59 0.40 2.68; H 2.89 -1.20 0.86; C 1.76 -1.57 -2.31; C -2.53 1.73 1.30; C 2.26 2.26 0.95; C -0.07 2.19 2.60; C -1.85 -2.94 0.24; H 1.79 -0.64 2.95; H 1.89 -2.49 -1.74; C -1.85 -2.51 1.79"}}}}, "doubts": ["Some of these results are doubtful; see the notes after them."], "notes_on_the_results": {"doubts": ["No lower charge than the stablest was tried.", "At charge 0 in cell 1, in r²SCAN, r²SCAN+rVV10, PBEsol, HSE06 and DD-PBE0, much of the spin lies in the film, away from the guest."]}, "run_times": ["the guest's starting places, by geometry alone, 2 runs: 57 to 60 s each on 4 vCPUs (Intel Xeon).", "relaxations with a learned potential, and not DFT, 8 runs (151 atoms): 9 to 38 s each on one shared H100.", "relaxations at each charge, in r²SCAN at the searches' cutoff, in our DFT code, 2 runs (151 atoms): 623 to 767 s each on 8 vCPUs (AMD EPYC).", "single points in r²SCAN, then r²SCAN+rVV10, then PBEsol, with the search for lower states, in our DFT code, 6 runs (150 to 151 atoms): 64 to 451 s each on 8 vCPUs (AMD EPYC, Intel Xeon).", "single points in HSE06, then DD-PBE0, with the search for lower states, in our DFT code, 2 runs (150 atoms): 14 s each on one H200.", "relaxations at each charge, in r²SCAN at the searches' cutoff, in our DFT code (151 atoms): 31 s on 4 vCPUs (AMD EPYC).", "single points in HSE06, then DD-PBE0, with the search for lower states, in our DFT code, 4 runs (151 atoms): 15 to 54 s each on one H100.", "relaxations of the film with the guest taken out, in r²SCAN at the searches' cutoff, in our DFT code, 2 runs (150 atoms): 141 to 170 s each on 4 vCPUs (Intel Xeon).", "single points in r²SCAN, with the search for lower states, in our DFT code (150 atoms): 230 s on 8 vCPUs (Intel Xeon).", "the free atom in r²SCAN, in our DFT code (1 atoms): 29 s on 8 vCPUs (AMD EPYC).", "the free atom in r²SCAN+rVV10, in our DFT code (1 atoms): 35 s on 8 vCPUs (AMD EPYC).", "the free atom in PBEsol, in our DFT code (1 atoms): 17 s on 8 vCPUs (AMD EPYC).", "the free atom in HSE06, in our DFT code (1 atoms): 22 s on 8 vCPUs (AMD EPYC).", "the free atom in DD-PBE0, in our DFT code (1 atoms): 35 s on 8 vCPUs (AMD EPYC).", "the guest's own crystal, relaxed in r²SCAN, in our DFT code (1 atoms): 8 s on 8 vCPUs (AMD EPYC).", "the guest's own crystal, relaxed in r²SCAN+rVV10, in our DFT code (1 atoms): 10 s on 8 vCPUs (AMD EPYC).", "the guest's own crystal, relaxed in PBEsol, in our DFT code (1 atoms): 7 s on 8 vCPUs (AMD EPYC)."]}